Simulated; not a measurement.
{"formula": "Ba2LuIrO6", "space_group": "Fm-3m", "property": "Bader charges", "method": {"name": "r²SCAN, with Bader's analysis of the density", "program": "our DFT code", "known_error": "In our tests on over 100 crystals, our DFT code's and VASP's mean charges of an element differed by 0.01 e in the median, and by about 0.3 e at most, in perchlorates, where our DFT code's match a calculation with all the electrons."}, "notes": ["A Bader charge is not an oxidation state: in a salt it's usually smaller, and in an alloy it also counts how the atoms share the space.", "Our own script averages the atoms' charges, and gives any maximum of the density on a bond between two like atoms of a non-metal or metalloid to those atoms.", "Electrons between the atoms, as in an electride, count as an atom's unless the density has a maximum there.", "The values leave out spin–orbit coupling.", "The remaining notes are on the crystal's structure and ground state.", "Without a U, r²SCAN can turn an insulating oxide or halide with moments into a metal.", "The magnetic orders were compared without spin–orbit coupling, which is strong on Ir, and can change which is lowest.", "r²SCAN can give a metal moments that are too large, or that the real one lacks, and can choose the wrong order."], "caution": "The crystal's structure or ground state is in some doubt; see the notes after the results.", "values": {"mean_charges_e": {"Ba": 1.58, "Lu": 2.16, "Ir": 2.04, "O": -1.23}, "mean_basin_volumes_Å3": {"Ba": 22.0, "Lu": 11.2, "Ir": 11.0, "O": 12.7}}, "structure": {"cell": {"a": 8.285}, "sites": [["Ba", "8c", 0.25, 0.25, 0.25], ["Lu", "4a", 0, 0, 0], ["Ir", "4b", 0.5, 0.5, 0.5], ["O", "24e", 0.2623, 0, 0]], "relaxed_in": "r²SCAN", "starting_structure": "a calculated one from the Open Quantum Materials Database"}, "ground_state": {"method": "r²SCAN", "program": "our DFT code", "energy_above_hull_meV_per_atom": 0, "magnetic_order": "ferromagnetic"}, "notes_on_the_results": {"notes": ["The remaining notes are on the crystal's structure and ground state.", "The Ir ions lie on a symmetry axis and, by a rough count from the net moment, may have their d level partly filled. Uniform strains that split it led to no clearly lower state, but no run started from a Jahn–Teller distortion that alternates from ion to ion. So r²SCAN could have missed a gap that needs such a distortion, or an order of the orbitals or charges.", "By the formula's charges, its Ir has four 5d electrons, and in an octahedron spin–orbit coupling usually leaves such an ion with no moment (J = 0). So the real crystal may well have no moments on Ir, and no order of them. In our tests K₂OsBr₆ and Ba₂YIrO₆ kept their moments even with the coupling, though both are really non-magnetic (Warzanowski et al., doi:10.1103/PhysRevB.108.125120, 2023; and Hammerath et al., arXiv:1707.06027, 2017)."]}, "run_times": {"this_property": ["Our DFT code, r²SCAN single point with Bader charges (10 atoms, 1,024 k-points, spin-polarised): 40 s on 4 vCPUs (AMD EPYC)."]}}